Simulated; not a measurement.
{"formula": "PtAlTeO6", "space_group": "P4_2nm", "property": "relaxed structure and formation energy", "method": {"name": "r²SCAN", "program": "dft", "known_error": "On oxides and halides in our tests, it missed measured formation enthalpies by 0.07 eV per atom and volumes by 1% on average. Its competing phases and elements may have used any of our builds. Put on one zero, their energies agreed within 0.13 meV per atom in nine of ten, but about one magnetic run in fifty ended in another state."}, "notes": ["A learned potential took the relaxation's first steps, and DFT finished it. No distortion of lower symmetry was looked for, except any that an order of spins or orbitals brings, so the crystal may be unstable against one.", "The values with spin–orbit coupling rest on a further run, with no atom moved. All the others leave it out.", "The hull is built from a list of measured and predicted phases of these elements, in the same method. Most of those were relaxed by a learned potential and then loosely by DFT, which in a few left the potential's cell as it was.", "In our tests the cohesive energies of 22 transition metals missed by 0.4 eV per atom on average, and a compound carries its elements' errors in proportion.", "The states at the Fermi level are averaged over about 0.1 eV.", "A label such as O1 counts that element's sites, in the structure's order.", "The formation energy is relative to fcc Pt, fcc Al, trigonal Te and O₂ molecules.", "Our list of phases has no other structure of this formula, so none was compared."], "values": {"formation_energy_eV_per_atom": -1.448, "energy_above_hull_meV_per_atom": 127, "cohesive_energy_eV_per_atom": 4.62, "band_gap_eV": 0.0, "states_at_fermi_level_per_eV_per_atom": 0.26, "unenhanced_sommerfeld_coefficient_mJ_per_K2_per_mol_of_atoms": 0.61, "density_g_per_cm3": 7.55, "volume_Å3_per_atom": 10.89, "magnetic_order": "none", "formation_energy_with_spin_orbit_eV_per_atom": -1.45, "band_gap_with_spin_orbit_eV": 0.0, "states_at_fermi_level_with_spin_orbit_per_eV_per_atom": 0.27, "dimensions_of_bonding": 3, "is_polar": true, "nearest_neighbours_Å": {"Al–O": 1.9, "Te–O": 2.01, "Pt–O": 2.02}, "neighbours": {"Pt": "6 O at 2.02 Å [PtO₆ octahedron, angles 74 to 102°]", "Al": "6 O (2 at 1.90, 2 at 1.93 and 2 at 1.95 Å) [AlO₆ octahedron, angles 80 to 100°]", "Te": "6 O (2 at 2.01, 2 at 2.03 and 2 at 2.04 Å) [TeO₆ octahedron, angles 76 to 102°]", "O1": "1 Al at 1.90 Å, 1 Pt at 2.02 Å and 1 Te at 2.04 Å", "O2": "1 Al at 1.93 Å, 1 Te at 2.01 Å and 1 Pt at 2.02 Å", "O3": "1 Al at 1.95 Å, 1 Pt at 2.02 Å and 1 Te at 2.03 Å"}, "shortest_distances_of_other_pairs_Å": {"Pt–Al": 3.07}, "lowest_mixture_of_other_formulas": [{"formula": "Al2TeO6", "space_group": "P4_2/mnm", "share_of_atoms": 0.5, "formation_energy_eV_per_atom": -2.38, "structure_is_by_analogy": true}, {"formula": "PtO2", "space_group": "Pnnm", "share_of_atoms": 0.333, "formation_energy_eV_per_atom": -0.625, "structure_is_from": "the Materials Project"}, {"formula": "TeO2", "space_group": "P4_32_12", "share_of_atoms": 0.167, "formation_energy_eV_per_atom": -1.056, "structure_is_from": "the Materials Project"}], "energy_above_that_mixture_meV_per_atom": 127}, "structure": {"cell": {"a": 4.611, "c": 9.218}, "sites": [["Pt", "2a", 0, 0, 0], ["Al", "2a", 0, 0, 0.3334], ["Te", "2a", 0, 0, 0.6658], ["O", "4c", 0.187, 0.187, 0.1752], ["O", "4c", 0.1897, 0.1897, 0.4941], ["O", "4c", 0.2007, 0.2007, 0.8336]], "relaxed_in": "r²SCAN", "before_relaxation": {"source": "a calculated one from the Alexandria database", "space_group": "P4_2nm", "cell": {"a": 4.661, "c": 9.333}, "sites": [["Pt", "2a", 0, 0, 0], ["Al", "2a", 0, 0, 0.3333], ["Te", "2a", 0, 0, 0.6657], ["O", "4c", 0.1858, 0.1858, 0.1752], ["O", "4c", 0.1896, 0.1896, 0.4932], ["O", "4c", 0.2009, 0.2009, 0.8342]]}}, "notes_on_the_results": {"notes": ["Through its 6 O, Pt shares edges with 1 Al and 1 Te, and corners with 4 Al and 4 Te. Through its 6 O, Al shares edges with 1 Pt and 1 Te, and corners with 4 Pt and 4 Te. Through its 6 O, Te shares edges with 1 Pt and 1 Al, and corners with 4 Pt and 4 Al.", "No lower state came from starting with parallel or opposed spins.", "Its electrons could fill whole bands, but these overlap the next by at least 1.01 eV."]}, "run_times": {"relaxation_and_ground_state": ["The learned potential PET-MAD, first guess at the structure, which DFT may not use (18 atoms): 14 s on 4 vCPUs (AMD EPYC).", "r²SCAN single point, 7 runs (18 atoms): from 13 s (144 k-points, light settings) to 29 s (150 k-points, spin-polarised, light settings) on 4 vCPUs (AMD EPYC), summing to 2.8 min.", "r²SCAN single point, 5 runs (spin-polarised, light settings): from 13 s (18 atoms, 150 k-points) to 25 s (36 atoms, 72 k-points) on 16 vCPUs (AMD EPYC), summing to 87 s.", "r²SCAN relaxation (18 atoms, 192 k-points, 7 steps): 14 s on 16 vCPUs (AMD EPYC).", "r²SCAN single point with band energies (18 atoms, 216 k-points, bands at 121 k-points): 15 s on 16 vCPUs (AMD EPYC).", "r²SCAN single point with density of states (18 atoms, 128 k-points, 1,024-point k-mesh for the density of states): 19 s on 16 vCPUs (AMD EPYC).", "r²SCAN+SOC single point with density of states (18 atoms, 128 k-points, 1,024-point k-mesh for the density of states): 42 s on 16 vCPUs (AMD EPYC).", "Together these used 59 vCPU-minutes."]}}